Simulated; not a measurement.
{"step": "Ir(CH3)F5* → IrF5* + CH3*", "face": "IrAl(110)", "about": "Part of a network of reactions for the thermal atomic layer deposition of IrAl on itself. The slab was cut from the crystal at rev-vdW-DF2's lattice (a = 3.006 Å), and is 6.5 Å thick, with its lowest 50% of atoms held and Al and Ir outermost. In rev-vdW-DF2 it had the lowest surface energy, by only 1 to 3%, of 8 endings of 5 low-index faces that aren't polar, each in its smallest cell, at chemical potentials midway between those of the film's equilibria with its two neighbouring solids. In rev-vdW-DF2's tests of this slab with Cl, CO and an adatom, a finer k-mesh than the energies' moved an energy of adsorption by up to 0.04 eV (2.2%), a wider cell (where the site was the same) by 0.02 eV (1.0%), and more held layers by 0.08 eV (4.1%), where the percentages are of those energies' mean size.", "method": "Plane-wave PAW DFT in our DFT code. rev-vdW-DF2 made the structures and vibrations, from starts that learned potentials proposed, and r²SCAN+rVV10, optB88-vdW and RPBE are single points on those structures. optB88-vdW is close kin to rev-vdW-DF2, so their agreement shows little, and RPBE has no dispersion, so it binds large fragments too weakly. A star marks what is adsorbed. Each fragment is alone in its cell on a clean face, where a film that grows is crowded and rough. Energies are electronic, with no zero-point energy unless they say so. The slab is Al32Ir32, with its lowest 32 atoms held, in a cell of 1.02 nm² by 25 Å, with a dipole correction. Its k-mesh is 2×2 shifted for structures and 3×3 for energies, which are extrapolated from a Gaussian smearing of 0.2 eV. Each energy had a search for lower electronic states. rev-vdW-DF2's also tested for a magnet, and the other methods have spin only where it found one. Wavenumbers are with the slab held still, so by the reduced mass the stretch of a bond to one of its atoms is too low, by up to about half where that atom is much the lighter. Reactants and products are each at their lowest found, and apart, from runs that aren't among those timed here. Atoms count as bonded within 1.22 times the sum of their covalent radii plus 0.1 Å, and hollows of different stacking aren't told apart.", "search": "The learned potential PET-MAD began 36 scans and 80 guesses with the bonds half made, and refined the lowest. Another learned potential climbed from 32 copies of the lowest tops. DFT tried 2 of the lowest paths, and a lower one may exist. Moves between sites and conformers are taken to be faster than the step. One calculator jumped between all these structures, which is the likely cause of any warning on its trajectory's energy.", "known_errors": ["Against 15 barriers of small molecules on Ru, Rh, Ir and NiAl, derived from measurements (three are those of functionals that match molecular beams, one of them RPBE), the mean absolute error was 0.41 eV (46% of the mean size) in rev-vdW-DF2, 0.50 (55%) in r²SCAN+rVV10, 0.35 (39%) in optB88-vdW and 0.16 (18%) in RPBE. On average rev-vdW-DF2 put the 7 from the gas 0.56 eV (77%) too low, the 5 splittings on the surface 0.29 eV (31%) too low and the 3 recombinations 0.28 eV (22%) too high. In rev-vdW-DF2, 29 differences between them of over 0.2 eV (0.87 on average) were 58% off, and 86% had the right sign. So rev-vdW-DF2 missed our pass mark (0.2 eV and 25%, with differences under 50% off and 85% right in sign). RPBE met it. Trends between faces are barely tested. No measured case had a halogen, a precursor or a large ligand, or was on Mo or a silicide.", "In all 26 whole reactions that were checked against tabulated enthalpies (of metal halides, carbonyls and RuO₄), all four methods put the way from the gaseous precursor to the film too far uphill, by a mean 1.6 to 1.9 eV a molecule (47% to 57% of the mean size). Their spread doesn't show this error, and how it's shared among the steps is unknown.", "A random 162 steps were searched again on PET-MAD alone, about three times as hard and from another seed. In rev-vdW-DF2 its top was over 0.1 eV lower (about 14% of a typical barrier) in 24, and that much higher in 11. Only 10 of the lower ones were converged saddles that lead to the products, and those were at most 0.5 eV lower.", "As a test of the program alone, VASP made r²SCAN+rVV10 single points on the same structures for 1099 steps of smaller fragments without spin. Its barriers differed from our DFT code's by a mean 0.004 eV (0.6% of their mean size), and by at most 0.03."], "outcome": "On the lowest proposed path DFT couldn't converge this step's saddle, so the barrier is only an estimate, which may be too high or too low. The top is no stationary point: DFT relaxed it with its reacting coordinates held where PET-MAD's path was highest, and with springs on any other bond within the adsorbate that was about to part. Its distances from the slab were held too, as a first relaxation slid away from that point or was otherwise unsound. ", "reaction_energy_eV": {"rev-vdW-DF2": -1.27, "r²SCAN+rVV10": -1.13, "optB88-vdW": -1.29, "RPBE": -0.83, "range": "0.46 eV, 41% of their mean size (0.16 eV without RPBE)", "signs": "agree"}, "in_rev-vdW-DF2": {"apart": {"Ir(CH3)F5*": "F to 1 Al (×2); F to 1 Ir", "IrF5*": "Ir to 1 Ir; F to 1 Al (×4)", "CH3*": "C to 1 Ir"}, "at_the_top": {"bonds_to_the_slab_Å": {"Ir1–Ir(s)": [2.58], "F6–Al(s)": [1.76], "F7–Al(s)": [1.76], "F9–Al(s)": [1.75]}, "own_bonds_Å": {"Ir1–F6": 2.13, "Ir1–F7": 2.24, "Ir1–F8": 1.9, "Ir1–F9": 2.26, "Ir1–F10": 1.91}, "bader_charge_e": -2.01, "bader_charges_e": {"Ir1": 1.36, "C2": -0.1, "F6": -0.8, "F7": -0.81, "F8": -0.55, "F9": -0.81, "F10": -0.51}, "work_function_eV": {"clean": 5.22, "with_it": 6.09}, "d_band_centre_of_the_bonded_atoms_when_clean_eV": -1.69, "largest_move_of_a_slab_atom_Å": 0.26, "wavenumbers_cm-1": "193i 39 44 66 71 95 113 138 174 191 199 203 231 237 262 273 344 474 484 486 496 564 594 607 932 1268 1348 2782 3074 3187"}}, "run_times": ["a search for a fragment's poses with the learned potential PET-MAD (74 atoms): 600 s on 16 vCPUs (Intel Xeon).", "a search for a step's saddles with the learned potential PET-MAD (74 atoms): 2,767 s on 16 vCPUs (AMD EPYC).", "rev-vdW-DF2 search for a saddle and its ends in our DFT code, with the learned potential PET-MAD choosing the steps (74 atoms): 1,406 s on 16 vCPUs (AMD EPYC).", "rev-vdW-DF2 relaxation of a slab in our DFT code (64 atoms): 18 s on 16 vCPUs (AMD EPYC).", "rev-vdW-DF2 single point on a slab in our DFT code, with a search for lower electronic states, 3 runs (64 to 74 atoms): 13 to 397 s each on 16 vCPUs (AMD EPYC, Intel Xeon).", "r²SCAN+rVV10 single point on a slab in our DFT code, with a search for lower electronic states, 2 runs (64 to 74 atoms): 79 to 168 s each on 16 vCPUs (AMD EPYC).", "optB88-vdW single point on a slab in our DFT code, with a search for lower electronic states, 2 runs (64 to 74 atoms): 30 to 70 s each on 16 vCPUs (AMD EPYC).", "RPBE single point on a slab in our DFT code, with a search for lower electronic states, 2 runs (64 to 74 atoms): 19 to 68 s each on 16 vCPUs (AMD EPYC).", "searches for saddles and their ends with a learned potential, and not DFT (74 atoms): 39 s on one shared H100.", "rev-vdW-DF2 relaxation of a held top in our DFT code, with the learned potential PET-MAD choosing the steps (74 atoms): 187 s on 16 vCPUs (Intel Xeon).", "rev-vdW-DF2 force constants of an adsorbate by finite differences in our DFT code, 2 runs (74 atoms): 634 to 1,385 s each on 16 vCPUs (Intel Xeon)."]}